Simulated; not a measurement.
{"formula": "IrSi3P3", "space_group": "P2_1", "property": "Seebeck coefficient against doping and temperature", "of": {"carriers": "electrons"}, "method": {"name": "Boltzmann equation at a constant relaxation time, on HSE06's bands with spin–orbit coupling, as our own script fitted them to its levels and r²SCAN's", "program": "The DFT code and BoltzTraP2 26.3.1", "known_error": "In our only tests with gaps over 1 eV in r²SCAN, on three oxides and TiCoSb, whose gaps reach 2.2 eV, it fell short of all 14 measured coefficients, typically by a third. Our checks add no k-points between the lines that a note describes, so a value can occasionally be off by several times what they show, above all where many bands cross near an edge, as in a supercell."}, "notes": ["Each mass is that of one parabolic band with as many electrons and the same conductivity or Seebeck coefficient.", "The values without an axis are for grains of all orientations side by side. In so low a symmetry the axes are the conductivity's principal ones, which are found anew at each doping and temperature.", "While one sign of carrier conducts, the coefficient depends on how the relaxation time changes with energy, and not on its length. The second set of values has scattering in proportion to the density of states, which in doped crystals missed measurements by more, nearly always falling short, and sometimes had the wrong sign.", "The highest power factor is sought among the dopings of 10¹⁷ to 10²¹ per cm³ that give the coefficient the carriers' own sign, and leave the Fermi level within 0.5 eV of the gap.", "Doping only moves the Fermi level in the static crystal's bands, which is crude at 10²¹ per cm³. Phonon drag and polarons are left out, and whether the crystal can be so doped or so heated isn't calculated.", "The remaining notes are on the crystal's structure and ground state.", "The gap in r²SCAN is typically 20 to 30% too narrow, by our tests."], "caution": "The crystal's structure or ground state is in some doubt; see the notes after the results.", "structure": {"cell": {"a": 6.078, "b": 5.884, "c": 13.041, "beta": 90.04}, "sites": [["Ir", "2a", 0.0154, 0, 0.12], ["Ir", "2a", 0.4861, 0.9276, 0.6205], ["Si", "2a", 0.0295, 0.8787, 0.8272], ["Si", "2a", 0.1245, 0.8687, 0.5724], ["Si", "2a", 0.13, 0.8931, 0.2852], ["Si", "2a", 0.34, 0.4292, 0.8185], ["Si", "2a", 0.4161, 0.3021, 0.5489], ["Si", "2a", 0.438, 0.4614, 0.0707], ["P", "2a", 0.0596, 0.4788, 0.5705], ["P", "2a", 0.0955, 0.6177, 0.0523], ["P", "2a", 0.1445, 0.5071, 0.3191], ["P", "2a", 0.3681, 0.0424, 0.7883], ["P", "2a", 0.3866, 0.0744, 0.0729], ["P", "2a", 0.4718, 0.0408, 0.3254]], "relaxed_in": "r²SCAN", "starting_structure": "a guess, made by putting other elements into another crystal's structure, and relaxing or resizing it with learned potentials"}, "values": {"net_doping_per_cm3": [1e+18, 1e+19, 1e+20, 1e+21], "seebeck_coefficient_microvolt_per_K": {"300 K": [-522, -328, -158, -56], "600 K": [-636, -439, -249, -94], "900 K": [-695, -497, -302, -125]}, "seebeck_coefficient_with_scattering_by_density_of_states_microvolt_per_K": {"300 K": [-443, -251, -95, 7], "600 K": [-552, -355, -168, -25], "900 K": [-615, -417, -223, -57]}, "seebeck_coefficient_by_axis_microvolt_per_K": {"best conducting": {"300 K": [-528, -333, -160, -45], "600 K": [-631, -434, -242, -79], "900 K": [-683, -485, -289, -108]}, "second": {"300 K": [-525, -332, -171, -78], "600 K": [-663, -466, -278, -117], "900 K": [-721, -523, -327, -142]}, "third": {"300 K": [-492, -297, -124, -64], "600 K": [-613, -416, -232, -116], "900 K": [-706, -508, -318, -172]}}, "conductivity_over_relaxation_time_1e18_per_ohm_m_s": {"300 K": [0.046, 0.45, 4.3, 31], "600 K": [0.038, 0.37, 3.6, 27], "900 K": [0.03, 0.3, 2.9, 22]}, "conductivity_over_relaxation_time_by_axis_1e18_per_ohm_m_s": {"best conducting": {"300 K": [0.091, 0.9, 8.7, 60], "600 K": [0.075, 0.75, 7.2, 49], "900 K": [0.057, 0.57, 5.5, 40]}, "second": {"300 K": [0.027, 0.26, 2.5, 26], "600 K": [0.025, 0.25, 2.5, 23], "900 K": [0.023, 0.23, 2.2, 20]}, "third": {"300 K": [0.02, 0.19, 1.5, 8.2], "600 K": [0.013, 0.12, 1.1, 7.6], "900 K": [0.0096, 0.095, 0.91, 7.4]}}, "undoped_seebeck_coefficient_microvolt_per_K": {"900 K": -342}, "undoped_seebeck_coefficient_with_scattering_by_density_of_states_microvolt_per_K": {"900 K": -619}, "undoped_seebeck_coefficient_by_axis_microvolt_per_K": {"best conducting": {"900 K": -378}, "second": {"900 K": -281}, "third": {"900 K": -285}}, "undoped_conductivity_over_relaxation_time_1e18_per_ohm_m_s": {"900 K": 5e-05}, "undoped_conductivity_over_relaxation_time_by_axis_1e18_per_ohm_m_s": {"best conducting": {"900 K": 9.4e-05}, "second": {"900 K": 4e-05}, "third": {"900 K": 1.7e-05}}, "undoped_carriers_of_each_sign_per_cm3": {"900 K": 1100000000000000.0}, "fermi_level_above_the_conduction_band_bottom_eV": {"300 K": [-0.09, -0.03, 0.05, 0.21], "600 K": [-0.25, -0.12, 0.0, 0.19], "900 K": [-0.44, -0.26, -0.07, 0.15]}, "conductivity_mass_in_electron_masses": {"300 K": [0.62, 0.62, 0.66, 0.9], "600 K": [0.75, 0.75, 0.78, 1.1], "900 K": [0.95, 0.95, 0.98, 1.3]}, "seebeck_mass_in_electron_masses": {"300 K": [1.3, 1.3, 1.4, 1.9], "600 K": [1.5, 1.5, 1.6, 1.7], "900 K": [1.6, 1.6, 1.6, 1.6]}, "highest_power_factor_over_relaxation_time_1e10_W_per_m_K2_s": {"300 K": 11, "600 K": 29, "900 K": 39}, "doping_at_that_power_factor_per_cm3": {"300 K": 3e+20, "600 K": 4e+20, "900 K": 5e+20}, "seebeck_coefficient_at_that_power_factor_microvolt_per_K": {"300 K": -106, "600 K": -150, "900 K": -172}, "gap_of_these_bands_eV": 1.98}, "ground_state": {"method": "r²SCAN", "program": "dft", "energy_above_hull_meV_per_atom": 31, "magnetic_order": "none"}, "notes_on_the_results": {"notes": ["The bands are r²SCAN's, corrected by a fit to HSE06's own levels at 35 k-points. Near the edges the fit misses a point that is left out of it by about 4 meV, on average.", "The bands have a gap of 1.98 eV, against a gap of 1.60 eV in r²SCAN with spin–orbit coupling.", "The sums count the calculated bands' states within 1.2 eV of the band edges, with BoltzTraP2's limit on the Fermi function's argument (fd._FD_XMAX) set to 60. For the second set, our script finds the mean squared velocity at each energy in bins of 0.005 meV, on up to eight randomly shifted k-meshes.", "BoltzTraP2 interpolated the bands from 1,977 k-points that symmetry leaves distinct, and misses further points near the edges by about 3 meV. The crystal's lattice planes lie up to 13.0 Å apart, so each k-point near a band edge was put on a line of 16 across the zone, at right angles to those planes. As a check, the sums were repeated with lines of half as many, and with a Fourier series that is smoother from one line to the next, each time with other random shifts. That changes the given tables of Seebeck coefficients and conductivities by 4% or less, with a coefficient's size taken as at least 86 μV/K and at most 500.", "The undoped values hang on the gap, and the coefficient above all on the assumption that electrons and holes have the same relaxation time. At 900 K they hold only for a perfect crystal, since a real one's defects can outnumber so few carriers. At 300 and 600 K so few carriers cross the gap that they aren't given.", "The remaining notes are on the crystal's structure and ground state.", "The crystal lies 31 meV per atom above another structure of this formula, one from our own calculations in space group Cm."]}, "run_times": {"this_property": ["r²SCAN+SOC single point with band energies, 13 runs (28 atoms, 24 k-points): from 15 s (bands at 9 k-points) to 4.6 min (bands at 63 k-points) on 16 vCPUs, summing to 21 min.", "Gaussian-process model of a hybrid's correction to the bands, 3 runs: 4 to 8 s each on 4 vCPUs (AMD EPYC), summing to 17 s.", "HSE06+SOC single point with band energies, 3 runs (28 atoms, 8 k-points, light settings): from 5.2 min (bands at 9 k-points) to 8.2 min (bands at 12 k-points) on 32 vCPUs (Intel Xeon), summing to 20 min.", "r²SCAN+SOC single point with band energies, 19 runs (28 atoms, 24 k-points): from 1.7 min to 13 min (both of those: bands at 78 k-points) on 16 vCPUs (Intel Xeon), summing to 70 min.", "BoltzTraP2, band interpolation and Boltzmann transport, 3 runs (28 atoms, 34 bands): from 1.8 min (1,069 irreducible k-points) to 2.1 min (1,977 irreducible k-points) on 4 vCPUs (Intel Xeon), summing to 5.7 min.", "Together these used 35 vCPU-hours."]}}